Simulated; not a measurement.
{"formula": "BiMn2O5", "space_group": "Pbam", "property": "the elastic constants, and the bulk, shear and Young's moduli", "method": {"name": "small strains, starting from the crystal as relaxed in optB86b-vdW", "program": "VASP 6.6.1", "run_in": "optB86b-vdW", "as_run": ["VASP strained the relaxed crystal, in optB86b-vdW."], "by_quantity": ["bulk modulus: optB86b-vdW, Hill's mean"], "in_general": "The cell is strained slightly along each independent direction, its atoms are relaxed, and the elastic constants are read from the stresses, in the ground state's own method and magnetic order. The moduli are Hill's means for a dense polycrystal at 0 K. They say how a perfect crystal gives at first, and nothing of when it yields or breaks. Our DFT code, VASP or ABINIT gives the forces and stresses, and our own scripts fit the constants to them. Outside our DFT code they also relax the atoms, and they correct VASP's stress for its cutoff."}, "notes": ["VASP strained the relaxed crystal, in optB86b-vdW."], "structure": {"cell": {"a": 7.476, "b": 8.591, "c": 5.728}, "sites": [["Bi", "4g", 0.1508, 0.3306, 0], ["Mn", "4e", 0, 0, 0.2602], ["Mn", "4h", 0.0975, 0.6475, 0.5], ["O", "4f", 0, 0.5, 0.2848], ["O", "4g", 0.1562, 0.0533, 0], ["O", "4h", 0.1494, 0.0707, 0.5], ["O", "8i", 0.108, 0.7973, 0.2547]], "relaxed_in": "optB86b-vdW", "starting_structure": "a measured one from the Crystallography Open Database"}, "values": {"bulk_modulus_in_GPa": 151, "shear_modulus_in_GPa": 72, "Young's_modulus_in_GPa": 187}, "notes_on_the_results": {"notes": ["Elastic constants in GPa (atoms relaxed under strains of about 1%, x along a and y in the plane of a and b): C₁₁ = 175, C₁₂ = 108, C₁₃ = 98.2, C₂₂ = 307, C₂₃ = 120, C₃₃ = 278, C₄₄ = 81.0, C₅₅ = 75.0, C₆₆ = 68.7.", "A polycrystal, by Hill's mean: bulk modulus 151 GPa, shear modulus 72.4 GPa, Young's modulus 187 GPa, Poisson's ratio 0.29."]}, "run_times": {"this_calculation": ["The learned potential PET-OMat, finite-difference Hessian to precondition DFT's relaxation, 7 runs (64 atoms): 21 to 31 s each on 4 vCPUs (AMD EPYC), summing to 3.3 min.", "VASP, optB86b-vdW relaxation in a fixed cell for the elastic constants, 7 runs (64 atoms, 105 k-points, spin-polarised): from 3.2 h (3 steps) to 7.8 h (4 steps) on 32 vCPUs, summing to 37 h.", "VASP, optB86b-vdW single point for the elastic constants (64 atoms, 105 k-points, spin-polarised): 1.8 h on 32 vCPUs (AMD EPYC).", "Together these used 1227 vCPU-hours."]}}